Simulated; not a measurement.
{"formula": "Ca3Er2UN6", "space_group": "C2/m", "property": "refractive index and optical absorption", "method": {"name": "r²SCAN by independent particles, moved to HSE06's gap, without excitons, local fields, phonons or spin–orbit coupling", "program": "our DFT code", "known_error": "We have no test with 4f electrons held in the core, and in our tests on 54 other crystals with direct gaps over 1.2 eV, it missed the refractive index measured below the gap by 3% on average."}, "notes": ["The onsets share the error of HSE06's gap. In our three tests on gaps that end in an empty f level, HSE06 without spin–orbit coupling lay 0 to 1.1 eV above the measured optical gap.", "Coordinates of k are in the reciprocal axes of the conventional cell.", "The remaining notes are on the crystal's structure and ground state.", "Er is calculated as trivalent, with its 4f electrons held in the core, so their moment and levels are left out. Its PAW file is pslibrary's, regenerated with an added f projector that was set by agreement with VASP.", "In our tests against measurement, r²SCAN bound U₂N₃ too strongly, by 0.12 to 0.15 eV per atom, though it had UN's formation energy right.", "The gap in r²SCAN is typically 20 to 30% too narrow, by our tests.", "With spin–orbit coupling a gap in r²SCAN is usually too narrow, so it needn't be nearer the real one than the gap without.", "The ground state's values with spin–orbit coupling are our DFT code's without it, plus the changes that VASP finds in r²SCAN, since our DFT code can't add it with our PAW files that hold 4f electrons in the core."], "caution": "The crystal's structure or ground state is in some doubt; see the notes after the results.", "values": {"refractive_index_at_long_wavelengths": 2.52, "electronic_permittivity": 6.33, "refractive_index_at_589_nm": 2.7, "refractive_index_at_589_nm_by_polarisation": {"perpendicular to the ab plane": 2.59, "along b": 2.75, "along a": 2.75}, "birefringence_at_long_wavelengths": 0.118, "birefringence_at_589_nm": 0.154, "abbe_number": 9.0, "onset_of_direct_absorption_at_1_per_μm_eV": 2.83, "onset_above_band_gap_eV": 0.07, "onset_of_direct_absorption_at_10_per_μm_eV": 3.01, "direct_absorption_at_589_nm_per_μm": 0, "efficiency_of_an_ideal_solar_cell_0.5_μm_thick_by_direct_absorption_percent": 6.4}, "structure": {"cell": {"a": 5.953, "b": 10.316, "c": 6.003, "beta": 109.33}, "sites": [["Ca", "2a", 0, 0, 0], ["Ca", "4g", 0, 0.3323, 0], ["Er", "4h", 0, 0.1667, 0.5], ["U", "2d", 0, 0.5, 0.5], ["N", "4i", 0.2613, 0, 0.7146], ["N", "8j", 0.2296, 0.3435, 0.7196]], "relaxed_in": "r²SCAN", "starting_structure": "a calculated one from the Alexandria database"}, "ground_state": {"method": "r²SCAN", "program": "our DFT code", "energy_above_hull_meV_per_atom": 0, "magnetic_order_without_4f_moments": "none"}, "notes_on_the_results": {"notes": ["Every transition is moved up by 1.05 eV, which makes the least direct gap 2.83 eV, as in HSE06. The band gap in HSE06 is 2.76 eV, and without phonons nothing is absorbed between the two.", "The transition across r²SCAN's least direct gap, at the zone-boundary point k = (0, 1, 0.5), is weak: its Kane energy 2|p|²/m is 0.08 eV, as a mean over polarisations. The first transition at that point whose mean Kane energy is 1 eV or more lies 1.95 eV higher.", "The polarisations' onsets lie close together: their spread, from where one reaches 1 per μm to where all do, is 0.04 eV.", "Up to 10 eV, the mean ε₂, smoothed by 0.1 eV, has peaks of 6.7 at 3.8 eV, 7.0 at 4.8 eV and 6.3 at 6.1 eV.", "Sunlight (AM1.5G) offers 3.4 mA/cm² above the band gap of 2.76 eV, of which a film 500 nm thick on a mirror, with no reflection at its front, absorbs 2.8 by direct transitions. With only the radiative loss of a perfect absorber with that gap, a film's efficiency would be 6.4%.", "With an empty 5f shell, the real absorption can begin far under HSE06's gap. UO₃'s begins about 1 eV under it (Wei et al., Chem. Sci. 16, 6744, 2025), and uranyl salts absorb from 2.5 eV (Skrodzki et al., Sci. Rep. 8, 11629, 2018), though our HSE06 gives UO₂F₂ a gap of 5.0 eV. If p, d or f levels of uranium form a band edge, spin–orbit coupling mixes them, which can brighten a weak or forbidden transition, though not one that parity forbids. The 4f electrons of Er are held in the core, so every transition from or to them is missing, and the real crystal can absorb light below these onsets. r²SCAN misplaces the f levels of uranium, so the transitions from or to them are unreliable.", "Spin–orbit coupling, which is left out, narrows the least direct gap by an estimated 0.22 eV, and may move the onsets by as much. The Abbe number would be lower, with the edge so near to blue light.", "The remaining notes are on the crystal's structure and ground state.", "The ground state's band edges weren't searched for again with spin–orbit coupling, so its gap with that may be too wide."]}, "run_times": {"this_property": ["Our DFT code, HSE06 single point with band energies (12 atoms, 4×4×4 k-mesh, bands at 4 k-points): 2.0 min on 16 vCPUs (Intel Xeon).", "Our DFT code, r²SCAN single point with independent-particle optics (12 atoms, 96 k-points, 48-point k-mesh for the optics, 123 bands, k·p interpolation between the k-points): 83 s on 4 vCPUs (Intel Xeon).", "Our DFT code, r²SCAN single point with independent-particle optics (12 atoms, 96 k-points, 1 k-point for the optics, 55 empty bands): 30 s on 4 vCPUs (Intel Xeon).", "Together these used 40 vCPU-minutes."]}}